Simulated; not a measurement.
{"formula": "ScCoSn", "space_group": "P4/nmm", "property": "Bader charges", "method": {"name": "r²SCAN, with Bader's analysis of the density", "program": "our DFT code", "known_error": "In our tests on over 100 crystals, our DFT code's and VASP's mean charges of an element differed by 0.01 e in the median, and by about 0.3 e at most, in perchlorates, where our DFT code's match a calculation with all the electrons."}, "notes": ["A Bader charge is not an oxidation state: in a salt it's usually smaller, and in an alloy it also counts how the atoms share the space.", "Our own script averages the atoms' charges, and gives any maximum of the density on a bond between two like atoms of a non-metal or metalloid to those atoms.", "Electrons between the atoms, as in an electride, count as an atom's unless the density has a maximum there.", "The values leave out spin–orbit coupling.", "The remaining notes are on the crystal's structure and ground state.", "r²SCAN puts the magnetic metals Cr, Fe and Co too low in energy beside many of their compounds, so one that has been made can seem unstable, most of all where that element is among its competing phases.", "r²SCAN can give a metal moments that are too large, or that the real one lacks, and can choose the wrong order."], "caution": "The crystal's structure or ground state is in some doubt; see the notes after the results.", "structure": {"origin_choice": 2, "cell": {"a": 4.263, "c": 6.36}, "sites": [["Sc", "2c", 0.25, 0.25, 0.2721], ["Co", "2a", 0.75, 0.25, 0], ["Sn", "2c", 0.25, 0.25, 0.7575]], "relaxed_in": "r²SCAN", "starting_structure": "a calculated one from the Alexandria database"}, "values": {"mean_charges_e": {"Sc": 1.51, "Co": -0.64, "Sn": -0.87}, "mean_basin_volumes_Å3": {"Sc": 12.2, "Co": 15.7, "Sn": 29.9}}, "ground_state": {"method": "r²SCAN", "program": "our DFT code", "energy_above_hull_meV_per_atom": 15, "magnetic_order": "antiferromagnetic"}, "notes_on_the_results": {"notes": ["The remaining notes are on the crystal's structure and ground state.", "In its magnetic order, a distortion strains the crystal by up to 0.9%, which is averaged out in the structure that is given."]}, "run_times": {"this_property": ["Our DFT code, r²SCAN single point with Bader charges (12 atoms, 432 k-points, spin-polarised): 67 s on 16 vCPUs (Intel Xeon)."]}}